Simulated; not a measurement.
{"fragment": "AlH2(Me-amd)", "formula": "AlC4H11N2", "abbreviations": {"Me-amd": "N,N'-dimethylacetamidinate, C4H9N2"}, "face": "RhAl(110)", "about": "Part of a network of reactions for the thermal atomic layer deposition of RhAl on itself. The slab was cut from the crystal at rev-vdW-DF2's lattice (a = 2.990 Å), and is 6.4 Å thick, with its lowest 50% of atoms held and Al and Rh outermost. In rev-vdW-DF2 it had the lowest surface energy of 8 endings of 5 low-index faces that aren't polar, each in its smallest cell, at chemical potentials midway between those of the film's equilibria with its two neighbouring solids. In rev-vdW-DF2's tests of this slab with Cl, CO and an adatom, a finer k-mesh than the energies' moved an energy of adsorption by up to 0.04 eV (2.3%), a wider cell (where the site was the same) by 0.009 eV (0.5%), and more held layers by 0.06 eV (3.7%), where the percentages are of those energies' mean size.", "method": "Plane-wave PAW DFT. rev-vdW-DF2 made the structures and vibrations, from starts that learned potentials proposed, and r²SCAN+rVV10, optB88-vdW and RPBE are single points on those structures. optB88-vdW is close kin to rev-vdW-DF2, so their agreement shows little, and RPBE has no dispersion, so it binds large fragments too weakly. A star marks what is adsorbed. Each fragment is alone in its cell on a clean face, where a film that grows is crowded and rough. Energies are electronic, with no zero-point energy unless they say so. The slab is Al32Rh32, with its lowest 32 atoms held, in a cell of 1.01 nm² by 25 Å, with a dipole correction. Its k-mesh is 2×2 shifted for structures and 3×3 for energies, which are extrapolated from a Gaussian smearing of 0.2 eV. Each energy had a search for lower electronic states. rev-vdW-DF2's also tested for a magnet, and the other methods have spin only where it found one. Free molecules and solids were relaxed in rev-vdW-DF2 too, in cells and meshes of their own, and each method has one cutoff for them and the slab. Atoms count as bonded within 1.22 times the sum of their covalent radii plus 0.1 Å, and hollows of different stacking aren't told apart. Wavenumbers are with the slab held still, so by the reduced mass the stretch of a bond to one of its atoms is too low, by up to about half where that atom is much the lighter.", "search": "The learned potential PET-MAD relaxed 112 starts, which were made by docking it at random sites. It then tried 96 changes to the lowest. Another learned potential relaxed 144 more starts. DFT relaxed 2 of the proposed structures.", "known_errors": ["Against 9 binding energies of H, O and small molecules on Ru, Rh and Ir, derived from measurements, the mean absolute error was 0.33 eV (29% of the mean size) in rev-vdW-DF2, 0.49 (43%) in r²SCAN+rVV10, 0.33 (29%) in optB88-vdW and 0.29 (25%) in RPBE. In rev-vdW-DF2, all of them were too strong. RPBE's error is mostly that of NH₃ and two alkanes, which it binds too weakly or not at all. In rev-vdW-DF2, 7 differences between them of over 0.2 eV (0.61 on average) were 25% off, and 100% had the right sign. So rev-vdW-DF2 missed our pass mark (0.2 eV and 25%, with differences under 50% off and 85% right in sign). Trends between faces are barely tested. No measured case had a halogen, a precursor or a large ligand, or was on Mo or a compound.", "In all 26 whole reactions that were checked against tabulated enthalpies (of metal halides, carbonyls and RuO₄), all four methods put the way from the gaseous precursor to the film too far uphill, by a mean 1.6 to 1.9 eV a molecule (47% to 57% of the mean size). Their spread doesn't show this error, and how it's shared among the steps is unknown.", "A random 75 early fragments were searched again, about three times as hard and from another seed. In rev-vdW-DF2 that found a state over 0.1 eV lower (3% of a mean formation energy) in 6 of them, by at most 0.8 eV. The larger ones among them had had about 50 to 65 starts on PET-MAD, where later ones have 112."], "first_starts_that_became_something_else_on_PET-MAD": {"AlH(Me-amd)* + H*": 60, "Al(Me-amd)* + 2 H*": 3}, "adsorption_energy_eV": {"reaction": "AlH2(Me-amd)(g) → AlH2(Me-amd)*", "rev-vdW-DF2": -3.4, "r²SCAN+rVV10": -3.9, "optB88-vdW": -3.26, "RPBE": -2.54, "range": "1.36 eV, 42% of their mean size (0.64 eV without RPBE)", "signs": "agree"}, "formation_energy_eV": {"reaction": "Al(solid) + 4 CH4(g) + 2 NH3(g) → AlH2(Me-amd)* + 5.5 H2(g)", "rev-vdW-DF2": 0.7, "r²SCAN+rVV10": 0.86, "optB88-vdW": 0.58, "RPBE": 2.45, "range": "1.87 eV, 163% of their mean size (0.28 eV without RPBE)", "signs": "agree"}, "desorption": {"about": "Whole, by detailed balance with an ideal gas, assuming that every collision sticks with no barrier, on 15 sites a nm². It may react sooner. The adsorbate's atoms vibrate harmonically on a rigid slab, with imaginary modes and those under 50 cm⁻¹ raised to that, which understates the entropy of what is loosely bound.", "°C": [200, 300, 400], "rev-vdW-DF2_zero_point_change_on_adsorbing_eV": 0.01, "free_energy_of_adsorption_at_10_Pa_eV": {"rev-vdW-DF2": [-2.09, -1.82, -1.56], "r²SCAN+rVV10": [-2.58, -2.32, -2.06], "optB88-vdW": [-1.94, -1.68, -1.42], "RPBE": [-1.22, -0.96, -0.7]}, "log10_rate_constant_per_s": {"rev-vdW-DF2": [-18.4, -12.2, -7.9], "r²SCAN+rVV10": [-23.6, -16.6, -11.6], "optB88-vdW": [-16.8, -10.9, -6.8], "RPBE": [-9.1, -4.6, -1.4], "range": [14.5, 12.0, 10.2], "range_without_RPBE": [6.8, 5.7, 4.8]}}, "in_rev-vdW-DF2": {"bonded": "Al to 2 Al and 2 Rh; H to 1 Rh (×2)", "bonds_to_the_slab_Å": {"Al1–Rh(s)": [2.47, 2.47], "Al1–Al(s)": [2.98, 2.99], "H17–Rh(s)": [1.65], "H18–Rh(s)": [1.65]}, "own_bonds_Å": {"Al1–N6": 1.92, "C2–N6": 1.45, "Al1–C7": 2.34, "N6–C7": 1.34, "C7–C8": 1.49, "Al1–N12": 1.92, "C7–N12": 1.34, "N12–C13": 1.45, "Al1–H17": 1.98, "Al1–H18": 1.98}, "bader_charge_e": 0.74, "bader_charges_e": {"Al1": 2.2, "C2": 0.37, "N6": -1.36, "C7": 0.98, "C8": 0.02, "N12": -1.36, "C13": 0.37}, "work_function_eV": {"clean": 5.05, "with_it": 3.37}, "d_band_centre_of_the_bonded_atoms_when_clean_eV": -1.61, "largest_move_of_a_slab_atom_Å": 0.17, "wavenumbers_cm-1": "34 40 45 68 81 90 110 121 135 154 198 238 248 256 257 278 336 504 561 581 593 665 669 802 939 1011 1066 1088 1107 1128 1142 1260 1347 1387 1406 1424 1425 1441 1443 1446 1448 1496 1517 1731 1741 2894 2900 2936 2947 2955 3003 3006 3008 3059", "poses_and_their_eV_above_it_on_the_structures_mesh": [["Al to 2 Al and 2 Rh; H to 1 Rh (×2)", 0.0], ["Al to 2 Al and 2 Rh; N to 1 Al (×2); H to 1 Rh", 0.73]], "structure_Å": "Al1 0.00 0.00 1.94; C2 -2.00 1.43 4.01; H3 -2.57 1.82 3.15; H4 -2.70 0.83 4.62; H5 -1.66 2.29 4.61; N6 -0.90 0.64 3.51; C7 0.00 0.02 4.28; C8 -0.02 0.05 5.77; H9 -0.97 -0.36 6.14; H10 0.05 1.09 6.13; H11 0.81 -0.53 6.20; N12 0.90 -0.62 3.52; C13 2.01 -1.40 4.01; H14 2.72 -0.79 4.60; H15 2.57 -1.80 3.15; H16 1.69 -2.26 4.63; H17 1.13 1.59 1.58; H18 -1.12 -1.60 1.58; Al(s) 1.79 -1.27 -0.09; Al(s) -1.79 1.26 -0.09; Rh(s) 0.88 1.23 -0.02; Rh(s) -0.87 -1.24 -0.01"}, "run_times": ["a search for a fragment's poses with the learned potential PET-MAD (82 atoms): 618 s on 16 vCPUs (AMD EPYC).", "relaxations with a learned potential, and not DFT (82 atoms): 25 s on one shared H100.", "rev-vdW-DF2 relaxation of a slab, 3 runs (64 to 82 atoms): 21 to 445 s each on 16 vCPUs (AMD EPYC, Intel Xeon).", "rev-vdW-DF2 single point on a slab, with a search for lower electronic states, 3 runs (64 to 82 atoms): 12 to 182 s each on 16 vCPUs (AMD EPYC).", "r²SCAN+rVV10 single point on a slab, with a search for lower electronic states, 2 runs (64 to 82 atoms): 72 to 110 s each on 16 vCPUs (AMD EPYC).", "optB88-vdW single point on a slab, with a search for lower electronic states, 2 runs (64 to 82 atoms): 21 to 36 s each on 16 vCPUs (AMD EPYC).", "RPBE single point on a slab, with a search for lower electronic states, 2 runs (64 to 82 atoms): 18 to 28 s each on 16 vCPUs (AMD EPYC).", "rev-vdW-DF2 force constants of an adsorbate by finite differences in the DFT code, 3 runs (82 atoms): 311 to 1,044 s each on 16 vCPUs (AMD EPYC, Intel Xeon)."]}